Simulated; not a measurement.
{"formula": "YRhB4", "space_group": "Pbam", "property": "surface energy and work function", "of": {"face": "(0 1 0)", "termination": "2 B, with Y at 0.47 Å beneath it as cut"}, "method": {"name": "r²SCAN on a slab", "program": "dft", "known_error": "In our r²SCAN tests, work functions were 0.2 eV too low on average and up to 0.7 (37 faces of 16 crystals), and five elements' mean surface energies within 21% of measurement; compounds' are untested."}, "notes": ["The surface stress is rough: in our test on one face of a metal, it went from 0.8 to 1.9 N/m with the mesh and the thickness.", "The cut breaks 37.8 Y–B (2.71 to 2.77 Å), 9.4 B–B (1.79 Å) and 9.4 Y–Rh (2.97 Å) bonds per nm², for the two new faces together.", "The slab is bare and stoichiometric. A learned potential (PET-OMat) chose its cut and starting positions, from which r²SCAN relaxed it. A reconstruction may have been missed, and no other thickness was tried.", "The remaining notes are on the crystal's structure and ground state.", "A real form can lie above another if it is made at high pressure or temperature. DFT can also misrank two forms, as r²SCAN puts rutile above anatase, and hcp Co above bcc."], "values": {"surface_energy_J_per_m2": 2.85, "work_function_eV": 4.26, "tensile_surface_stress_averaged_over_directions_N_per_m": 0.1, "outer_atoms_move_out_from_slab_middle_A": {"B": {"least": -0.21, "greatest": -0.04}}}, "structure": {"cell": {"a": 5.954, "b": 11.547, "c": 3.557}, "sites": [["Y", "4g", 0.131, 0.1489, 0], ["Rh", "4g", 0.142, 0.4057, 0], ["B", "4h", 0.0224, 0.6922, 0.5], ["B", "4h", 0.112, 0.5467, 0.5], ["B", "4h", 0.1368, 0.9692, 0.5], ["B", "4h", 0.2109, 0.8132, 0.5]], "relaxed_in": "r²SCAN", "starting_structure": "a calculated one from the Materials Project", "slab": {"atoms": 24, "thickness_A": 11.5, "surface_cell": {"a": 3.56, "b": 5.95, "gamma": 90.0}}}, "ground_state": {"method": "r²SCAN", "program": "dft", "energy_above_hull_meV_per_atom": 7, "magnetic_order": "none"}, "notes_on_the_results": {"notes": ["The remaining notes are on the crystal's structure and ground state.", "The crystal lies 7 meV per atom above another structure of this formula, one built by analogy with a form of YNiB₄, in space group I4/mmm."]}, "run_times": {"this_property": ["The learned potential PET-OMat, first guess at the structure, which DFT may not use (24 atoms): 13 s on 4 vCPUs (AMD EPYC).", "The learned potential PET-OMat, screening and relaxations of candidate slabs, 4 runs: from 51 s (at most 112 atoms, 1 face) to 4.6 min (at most 112 atoms, 12 faces) on 16 vCPUs, summing to 11 min.", "r²SCAN relaxation in a fixed cell, 3 runs (cell with vacuum): from 29 s (24 atoms, 77 k-points, 8 steps) to 1.8 min (120 atoms, 14 k-points, 6 steps) on 16 vCPUs (AMD EPYC), summing to 3.0 min.", "r²SCAN single point, 6 runs: from 20 s (24 atoms, 880 k-points) to 99 s (120 atoms, 30 k-points, cell with vacuum) on 16 vCPUs (AMD EPYC), summing to 4.7 min.", "Together these used 5.0 vCPU-hours.", "These runs were for 3 cuts of its faces together."]}}